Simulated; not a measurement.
{"formula": "K3SmGa3B12S12I", "space_group": "P6_322", "property": "formation and cohesive energy", "units": {"formation energy": "eV per atom"}, "notes": ["The measured volume is a single paper's, mostly at room temperature, and other papers' can differ from it by 1 or 2%.", "These energies are for 0 K, without zero-point motion, and without spin–orbit coupling unless their method names it.", "The starting structure is a measured one from the Crystallography Open Database, with 64 atoms in the primitive cell.", "Our PAW files hold the 4f electrons of Sm in the core, as those of a trivalent ion, so its 4f moments and levels are left out unless a method treats that shell by name.", "A method without structure_from relaxed the crystal itself. Its time sums all of its runs on this crystal, with any search of magnetic orders. A method with structure_from starts from that ground state, whose runs its time leaves out, and so does one with relaxed_again_from, which then relaxes the crystal by its own method. Runs on elements and free atoms, which many crystals share, are mostly left out too. Machines differ, so like runs' times can differ severalfold. K-points are counted before symmetry."], "calculated": {"the local density approximation": [{"method": "LDA", "program": "our DFT code", "notes": ["Its PAW files were made for PBE, and in tests two programs' LDA formation energies typically differed by 0.01 eV per atom, and by 0.02 in oxides."], "values": {"formation energy": -0.826}, "volume_above_measured_percent": -5.5, "vCPU_hours": 1.5, "longest_run": "Our DFT code, LDA relaxation (64 atoms, 12 k-points, 7 steps): 2.0 min on 16 vCPUs (AMD EPYC)"}], "GGAs": [{"method": "BLYP", "program": "our DFT code", "values": {"formation energy": -0.848}, "volume_above_measured_percent": 7.5, "vCPU_hours": 1.8, "longest_run": "Our DFT code, BLYP relaxation (64 atoms, 12 k-points, 8 steps): 3.2 min on 16 vCPUs (AMD EPYC)"}, {"method": "PBE", "program": "VASP 6.6.1", "values": {"formation energy": -0.819}, "volume_above_measured_percent": 2.5}, {"method": "PBE", "program": "our DFT code", "values": {"formation energy": -0.822}, "volume_above_measured_percent": 2.6, "vCPU_hours": 2.3, "longest_run": "Our DFT code, PBE single point with band energies (64 atoms, 12 k-points, bands at 28 k-points): 4.3 min on 16 vCPUs (Intel Xeon)"}, {"method": "PBEsol", "program": "our DFT code", "values": {"formation energy": -0.821}, "volume_above_measured_percent": -1.5, "vCPU_hours": 2.1, "longest_run": "Our DFT code, PBEsol relaxation (64 atoms, 12 k-points, 6 steps): 2.8 min on 16 vCPUs (Intel Xeon)"}, {"method": "PBEsol", "program": "VASP 6.6.1", "values": {"formation energy": -0.819}, "volume_above_measured_percent": -1.5}, {"method": "revPBE", "program": "our DFT code", "values": {"formation energy": -0.8}, "volume_above_measured_percent": 6.1, "vCPU_hours": 2.4, "longest_run": "Our DFT code, revPBE relaxation (64 atoms, 12 k-points, 9 steps): 3.4 min on 16 vCPUs (AMD EPYC)"}, {"method": "RPBE", "program": "our DFT code", "values": {"formation energy": -0.8}, "volume_above_measured_percent": 6.8, "vCPU_hours": 1.9, "longest_run": "Our DFT code, RPBE single point with band energies (64 atoms, 12 k-points, bands at 28 k-points): 2.9 min on 16 vCPUs (Intel Xeon)"}], "GGAs with dispersion forces": [{"method": "BEEF-vdW", "program": "VASP 6.6.1", "values": {"formation energy": -0.834}, "volume_above_measured_percent": 2.5}, {"method": "optB86b-vdW", "program": "VASP 6.6.1", "values": {"formation energy": -0.837}, "volume_above_measured_percent": -1.3}, {"method": "optB88-vdW", "program": "VASP 6.6.1", "values": {"formation energy": -0.857}, "volume_above_measured_percent": -0.5}, {"method": "PBE+D3", "program": "our DFT code", "values": {"formation energy": -0.835}, "volume_above_measured_percent": -2.6, "vCPU_hours": 1.4, "longest_run": "Our DFT code, PBE+D3 relaxation (64 atoms, 12 k-points, 6 steps): 2.0 min on 16 vCPUs (Intel Xeon)"}, {"method": "rev-vdW-DF2", "program": "VASP 6.6.1", "values": {"formation energy": -0.832}, "volume_above_measured_percent": -1.1}, {"method": "revPBE+D3", "program": "our DFT code", "values": {"formation energy": -0.85}, "volume_above_measured_percent": -3.8, "vCPU_hours": 2.3, "longest_run": "Our DFT code, revPBE+D3 single point with band energies (64 atoms, 12 k-points, bands at 28 k-points): 3.2 min on 16 vCPUs (Intel Xeon)"}, {"method": "rVV10", "program": "VASP 6.6.1", "values": {"formation energy": -0.825}, "volume_above_measured_percent": 0.0}, {"method": "vdW-DF-cx", "program": "VASP 6.6.1", "values": {"formation energy": -0.83}, "volume_above_measured_percent": -1.4}, {"method": "vdW-DF2", "program": "VASP 6.6.1", "values": {"formation energy": -0.865}, "volume_above_measured_percent": 5.1}, {"method": "vdW-DF3-opt2", "program": "VASP 6.6.1", "values": {"formation energy": -0.83}, "volume_above_measured_percent": -1.8}], "meta-GGAs": [{"method": "LAK", "program": "VASP 6.6.1", "values": {"formation energy": -0.952}, "volume_above_measured_percent": 1.3}, {"method": "MS2", "program": "VASP 6.6.1", "values": {"formation energy": -0.877}, "volume_above_measured_percent": -0.1}, {"method": "revTPSS", "program": "VASP 6.6.1", "notes": ["In our tests this functional took one or more elements, which it isn't run on, to energies that seem too low by over 0.1 eV per atom. A compound could do the same."], "values": {"formation energy": -0.833}, "volume_above_measured_percent": 0.8}, {"method": "r²SCAN", "program": "our DFT code", "values": {"formation energy": -0.936}, "volume_above_measured_percent": 0.2}, {"method": "r²SCAN", "program": "VASP 6.6.1", "values": {"formation energy": -0.935}, "volume_above_measured_percent": 0.3}, {"method": "r²SCAN+D3", "program": "our DFT code", "values": {"formation energy": -0.933}, "volume_above_measured_percent": -2.1, "vCPU_hours": 0.84, "longest_run": "Our DFT code, r²SCAN+D3 relaxation (64 atoms, 12 k-points, 5 steps): 64 s on 16 vCPUs (Intel Xeon)"}, {"method": "r²SCAN+D4", "program": "our DFT code", "values": {"formation energy": -0.931}, "volume_above_measured_percent": -1.5, "vCPU_hours": 0.86, "longest_run": "Our DFT code, r²SCAN+D4 single point (64 atoms, 12 k-points, spin-polarised): 53 s on 16 vCPUs (AMD EPYC)"}, {"method": "r²SCAN+rVV10", "program": "our DFT code", "values": {"formation energy": -0.926}, "volume_above_measured_percent": -1.9}, {"method": "r²SCAN-L", "program": "VASP 6.6.1", "notes": ["In our tests this functional took one or more elements, which it isn't run on, to energies that seem too low by over 0.1 eV per atom. A compound could do the same."], "values": {"formation energy": -0.9}, "volume_above_measured_percent": -0.3}, {"method": "SCAN", "program": "VASP 6.6.1", "values": {"formation energy": -0.926}, "volume_above_measured_percent": -0.5}, {"method": "r²SCAN+rVV10, corrected for spin–orbit coupling", "program": "our DFT code", "structure_from": "r²SCAN+rVV10", "spin_orbit_shift_from": {"formation energy": "r²SCAN+SOC in VASP"}, "values": {"formation energy": -0.924}}, {"method": "r²SCAN, corrected for spin–orbit coupling", "program": "our DFT code", "structure_from": "r²SCAN", "spin_orbit_shift_from": {"formation energy": "r²SCAN+SOC in VASP"}, "values": {"formation energy": -0.934}}], "hybrid functionals": [{"method": "B3LYP", "program": "our DFT code", "values": {"formation energy": -0.938}, "volume_above_measured_percent": 4.3, "vCPU_hours": 20, "longest_run": "Our DFT code, B3LYP relaxation (64 atoms, 2×2×2 k-mesh, 5 steps): 21 min on 32 vCPUs (Intel Xeon)"}, {"method": "HSE06", "program": "our DFT code", "values": {"formation energy": -0.911}, "volume_above_measured_percent": 0.7}, {"method": "HSE06+D3", "program": "our DFT code", "values": {"formation energy": -0.923}, "volume_above_measured_percent": -4.8, "vCPU_hours": 11, "longest_run": "Our DFT code, HSE06+D3 relaxation (64 atoms, 2×2×2 k-mesh, 5 steps): 13 min on 32 vCPUs (AMD EPYC)"}, {"method": "HSEsol", "program": "our DFT code", "values": {"formation energy": -0.914}, "volume_above_measured_percent": -2.0, "vCPU_hours": 30, "longest_run": "Our DFT code, HSEsol relaxation (64 atoms, 2×2×2 k-mesh, 5 steps): 41 min on 32 vCPUs (Intel Xeon)"}, {"method": "PBE0", "program": "our DFT code", "values": {}, "volume_above_measured_percent": 0.6, "vCPU_hours": 17, "longest_run": "Our DFT code, PBE0 relaxation (64 atoms, 2×2×2 k-mesh, 5 steps): 16 min on 32 vCPUs (AMD EPYC)"}, {"method": "r²SCAN0", "program": "our DFT code", "values": {}, "volume_above_measured_percent": -0.7, "vCPU_hours": 14, "longest_run": "Our DFT code, r²SCAN0 relaxation (64 atoms, 2×2×2 k-mesh, 5 steps): 17 min on 32 vCPUs (AMD EPYC)"}, {"method": "r²SCANh", "program": "our DFT code", "values": {}, "volume_above_measured_percent": -0.1, "vCPU_hours": 13, "longest_run": "Our DFT code, r²SCANh relaxation (64 atoms, 2×2×2 k-mesh, 4 steps): 17 min on 32 vCPUs (Intel Xeon)"}, {"method": "HSE06, corrected for spin–orbit coupling", "program": "our DFT code", "structure_from": "HSE06", "spin_orbit_shift_from": {"formation energy": "r²SCAN+SOC in VASP"}, "values": {"formation energy": -0.909}}]}, "without_a_value": [{"methods": ["HSE06 in VASP"], "why": "Our set-up doesn't run it."}, {"methods": ["AM05 in VASP"], "why": "It ran, and gave no value of this that we count. Its report says: Elemental S couldn't be calculated in AM05, so there is no formation energy."}, {"methods": ["r²SCAN in ABINIT"], "why": "Our set-up doesn't run it."}, {"methods": ["OFR2 in VASP"], "why": "Our set-up doesn't run it."}]}